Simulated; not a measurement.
{"formula": "Rb2AgAs3Se6", "space_group": "P2_1/c", "property": "doping limits", "method": {"name": "r²SCAN+rVV10 supercells of the charged native defects, at one k-point, corrected for their size, and set against HSE06's band edges", "program": "VASP 6.6.1, with our DFT code for the band edges and the permittivity, and pydefect 0.10.1 for the correction", "known_error": "Where two crystals' limits differed by 0.75 eV or more, the one with the lower value had reached the higher measured carrier density in 26 of 26 p-type pairs, mostly against three oxides, and 36 of 47 n-type ones, and in wide gaps the limits can be too hopeful by 0.7 eV or more."}, "notes": ["A limit is the Fermi level at which the first of these native defects costs nothing, and says nothing of whether a dopant dissolves or is shallow.", "The remaining notes are on the crystal's structure and ground state.", "r²SCAN+rVV10 puts Cu's and Ag's filled d levels too high, so such a compound's gap is typically 0.6 to 1.1 eV too narrow, and can close."], "values": {"host_band_gap_eV": 2.14, "p_type_limit_above_valence_band_eV": -0.07, "n_type_limit_below_conduction_band_eV": 0.64, "growth_for_these_limits": "the best for each doping", "are_only_lower_bounds": true}, "structure": {"cell": {"a": 12.712, "b": 7.702, "c": 18.233, "beta": 128.44}, "sites": [["Rb", "4e", 0.0799, 0.1105, 0.2328], ["Rb", "4e", 0.2763, 0.6299, 0.6104], ["Ag", "4e", 0.0285, 0.0057, 0.425], ["As", "4e", 0.2811, 0.0905, 0.6541], ["As", "4e", 0.3399, 0.5442, 0.3684], ["As", "4e", 0.3898, 0.1613, 0.5065], ["Se", "4e", 0.0858, 0.2358, 0.0505], ["Se", "4e", 0.1578, 0.6783, 0.231], ["Se", "4e", 0.2241, 0.1051, 0.9182], ["Se", "4e", 0.2531, 0.5832, 0.9567], ["Se", "4e", 0.3855, 0.2113, 0.8086], ["Se", "4e", 0.4567, 0.2354, 0.6606]], "relaxed_in": "r²SCAN+rVV10", "starting_structure": "a measured one from the Crystallography Open Database"}, "ground_state": {"method": "r²SCAN+rVV10", "program": "our DFT code", "energy_above_hull_meV_per_atom": 0, "magnetic_order": "none"}, "notes_on_the_results": {"notes": ["The limits are from vacancies of Rb, Ag, As and Se; interstitial Rb, Ag, As and Se; the antisites Se on Rb, Se on Ag, Se on As, Rb on Se, Ag on Se, As on Rb, As on Ag, Rb on As, Ag on As and As on Se. Of the sites of Se, only three were calculated. Net charges are in brackets, with any spin. With its electrons paired, each is taken at its usual charges, or, if it has none, at growing charges of both signs, up to one that is too great for it, and beyond 4 only as far as its ions' full charges lead. Unpaired electrons are tried where one of those states has a level for them. A listed state needn't be the defect's stable one anywhere in the gap, and at a high charge may include carriers that the host traps beside it. The supercell has 96 atoms, and its images lie 14.9 Å apart. There, at one mean-value k-point, away from Γ, VASP relaxed 133 defect structures with PBEsol, and then, with r²SCAN+rVV10, each defect's best at each charge that it held. A relaxation stops, often at its first step in the second functional, once it is predicted to gain under 4 meV more in the first or 8 meV in the second, and that gain is counted. One that runs out of steps may have up to 50 meV left. The size correction (after Kumagai and Oba) uses a static permittivity of 8.1 to 10.9 by axis.", "Aligned by the mean electrostatic potential, HSE06's valence-band top lies 0.30 eV below r²SCAN+rVV10's, and its conduction-band bottom 0.27 eV above r²SCAN+rVV10's, whose gap is 1.57 eV with the supercell's settings. The chemical potentials are bounded by the crystal's competing phases, calculated in our DFT code with r²SCAN+rVV10 at 0 K. Any lower form of its own formula is ignored.", "p-type limit: −0.07 eV, counted from the valence-band top into the gap, and so inside the band. Only with the Fermi level there would interstitial Ag (+) and As on Ag (2+) cost nothing. By HSE06's edges that is too near the edge to tell whether p-type doping is hindered. This is in the growth that favours p-type doping most, with chemical potentials, counted from the elements at 0 K, of −2.50 eV for Rb, −0.32 eV for Ag, −0.30 eV for As and −0.05 eV for Se, in equilibrium with solid RbAs₃Se₅ (structure by analogy) and solid RbAsSe₃ (structure by analogy). The limit depends on how stable solid RbAsSe₃ really is, for which only a predicted structure was used.", "In that growth, with the Fermi level at the valence-band top, the formation energies, in the order in which the donors would pin it, are 0.07 eV for interstitial Ag (+), 0.13 eV for As on Ag (2+), 0.22 eV for Se on Ag (+), 0.55 eV for the Se vacancy (2+), 0.28 eV for Se on As (+), 0.96 eV for interstitial As (3+), 0.85 eV for As on Rb (2+), 0.86 eV for interstitial As (2+, spin 1/2), 0.71 eV for Se on Rb (+), 0.73 eV for interstitial Rb (+), 2.22 eV for Rb on Se (3+), 1.68 eV for Rb on Se (2+, spin 1/2), 0.88 eV for As on Ag (+, spin 1/2), 0.89 eV for the Se vacancy (+, spin 1/2), 1.14 eV for Ag on Se (+), 1.23 eV for As on Rb (+, spin 1/2) and 1.57 eV for Rb on Se (+). Where a defect costs more at a greater charge, by these energies it never takes that charge with the Fermi level in the gap. Interstitial Ag (+) has 4 Se at 2.67 to 2.89 Å and 1 As at 3.06 Å.", "n-type limit: 0.64 eV, counted from the conduction-band bottom into the gap. With the Fermi level there, the Ag vacancy (−) costs nothing. This is in the growth that favours n-type doping most, with chemical potentials, counted from the elements at 0 K, of −2.34 eV for Rb, −0.04 eV for Ag, 0.00 eV for As and −0.30 eV for Se, in equilibrium with elemental As, solid RbAg₇Se₄ (structure by analogy) and solid RbAg₅Se₃ from the Materials Project.", "In that growth, with the Fermi level at the conduction-band bottom, the formation energies, in the order in which the acceptors would pin it, are −0.64 eV for the Ag vacancy (−), −1.06 eV for Ag on As (2−), −1.30 eV for the As vacancy (3−), −0.42 eV for the Rb vacancy (−), −0.80 eV for Rb on As (2−), −0.51 eV for interstitial Se (2−), −0.44 eV for the As vacancy (2−, spin 1/2), −0.15 eV for As on Se (−), −0.06 eV for Ag on As (−, spin 1/2), 0.10 eV for Se on Rb (3−), 0.56 eV for Ag on Se (3−), 0.96 eV for Rb on Se (3−), 0.33 eV for interstitial Se (−, spin 1/2), 0.86 eV for Se on Rb (2−, spin 1/2), 0.46 eV for Se on Rb (−), 1.02 eV for the Se vacancy (2−), 1.20 eV for Ag on Se (2−, spin 1/2), 1.34 eV for Rb on Se (2−, spin 1/2), 1.09 eV for Ag on Se (−) and 2.07 eV for Rb on Se (−). Where a defect costs more at a greater charge, by these energies it never takes that charge with the Fermi level in the gap. Around the Ag vacancy (−), its 4 nearest Se (at first 2.63 to 2.77 Å away) move by up to 0.1 Å outwards and 0.3 Å inwards.", "Interstitial As (5+), interstitial As (4+), Se on Rb (3+), Se on Rb (2+), Se on Ag (3+), Se on Ag (2+), Ag on Se (3+), Ag on Se (2+), As on Rb (4+), As on Rb (3+), As on Ag (4+) and As on Ag (3+) are left out, since each doesn't hold that charge here, and takes electrons from the valence band or from distant atoms. The Se vacancy (−) is left out, since it doesn't hold that charge here, and gives electrons to the conduction band or to distant atoms. Whether a defect holds a charge was tested only in PBEsol or r²SCAN, so a state that is left out might be held with the Fermi level between r²SCAN's band edge and HSE06's. The p-type limit lies beyond r²SCAN's own band edge, so such a state could pin the Fermi level sooner. Ag on Rb wasn't calculated, being neutral at the ions' usual charges. But such an added ion may take another charge, so a limit may be too hopeful. A hole or an electron in a wide orbital that is made of a band's own states is taken to move with that band's edge from r²SCAN to HSE06. The formation energies above include that change, which is 0.60 eV for Rb on Se (3+), 0.55 eV for the Se vacancy (2−) and 0.27 eV for Ag on Se (2−, spin 1/2)."]}, "run_times": {"this_property": ["Our DFT code, r²SCAN single point, 2 runs (48 atoms): 16 s (12 k-points) and 36 s (32 k-points) on 16 vCPUs (Intel Xeon).", "Our DFT code, r²SCAN single point with band energies, 4 runs (48 atoms): from 36 s (18 k-points, bands at 4 k-points) to 1.9 min (12 k-points, bands at 43 k-points) on 16 vCPUs, summing to 4.4 min.", "Our DFT code, HSE06 single point with band energies (48 atoms, 4 k-points, bands at 3 k-points): 3.0 h on 32 vCPUs (Intel Xeon).", "Our DFT code, r²SCAN DFPT Γ-point phonons, permittivity and Born charges with their ground state (48 atoms, 12 k-points, further k-points of its own for the field's response): 9.8 min on 16 vCPUs (Intel Xeon).", "pydefect, finite-size charge corrections, 170 runs: 1 to 6 s each on 4 vCPUs, summing to 6.6 min.", "Its runs, timed or not, include those on the perfect crystal, and any on an element, but not those behind its hull of competing phases."]}}